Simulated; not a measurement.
{"material": "amorphous Y₆₉Si₁₈La₁₃ oxynitride with 25% N", "family": "amorphous high-κ oxides", "design": {"base": "Y", "second": "Si", "second_percent": 18, "third": "La", "third_percent": 13, "fourth": null, "fourth_percent": 0, "nitrogen": 25}, "nominal_atomic_percent": {"La": 5.39, "N": 14.64, "O": 43.92, "Si": 7.46, "Y": 28.59}, "method": "One cell of this glass, which learned potentials quenched from the melt and DFT then relaxed. One cell's values scatter about the glass's. Springs kept the hot anions from pairing. So fast a quench leaves more disorder than a real glass has, and the composition may really crystallise or unmix. VASP then calculated the cells in r²SCAN+rVV10 at one k-point, without spin. A cell counts as relaxed if no force is over 0.15 eV/Å. A learned potential proposes how the ions follow a strain or a field, and directions in which it slides are pinned. That can leave one cell's modulus a fifth too high. The moduli are Voigt's averages, an upper bound. Neighbours are counted within 1.32 times the cation's usual distance to its three nearest anions, and their means are over the cations. The mean bond length averages each kind of bond's median. The formation energy is from the elements' crystals and molecules, whose runs had their own cutoff and k-meshes, with no correction. The electrons' responses are plain r²SCAN's. The spectrum is of independent electrons on a finer mesh, with the empty bands raised by HSE06's shift. Tauc's line is fitted where α is 30,000 to 200,000 per cm, and no gap is given where it ends well below the cells' lowest transitions. The index is at 633 nm, from ε∞ in a finite field, with that spectrum's dispersion.", "check_against_measurements": {"summary": "Against measurements on dense films and bulk glasses of oxides and oxynitrides, this method's mean error, and its root-mean-square error in a change, were: density 1% low and 5% (45 cases); Young's modulus 18% low and 21% (29 cases); index 1% high and 3% (34 cases); dielectric constant κ 3% low and 37% (76 cases); Tauc gap 13% low and 23% (31 cases, and 1 with no value). Over amorphous materials of all sorts, they were 1% high and 2% for 50 bond lengths, and 1% high and 13% for 53 coordination numbers. No formation energy or thermal conductivity was compared.", "properties": {"density": {"bar": "met", "least_change_taken_as_resolved": "12%"}, "Young's modulus": {"bar": "missed, with an error in a change of 21% (23% among films), against a bar of 11% and 64% for predicting no change", "least_change_taken_as_resolved": "26%"}, "refractive index": {"bar": "missed, with an error in a change of 4.1% among films, against a bar of 3.5% and 19% for predicting no change", "least_change_taken_as_resolved": "7%"}, "dielectric constant κ": {"bar": "missed, with an error in a change of 37% (45% among films), against a bar of 15% and 90% for predicting no change", "least_change_taken_as_resolved": "57%"}, "Tauc gap": {"bar": "missed, with an error in a change of 23%, against a bar of 9% and 39% for predicting no change", "least_change_taken_as_resolved": "26%"}, "mean bond length": {"bar": "missed, with an error in a change of 2.7% among films, against a bar of 2% and 22% for predicting no change", "least_change_taken_as_resolved": "4%"}, "mean coordination number": {"bar": "missed, with an error in a change of 13% (15% among films), against a bar of 10% and 69% for predicting no change", "least_change_taken_as_resolved": "17%"}}}, "atoms_in_the_cell": {"La": 5, "N": 15, "O": 46, "Si": 8, "Y": 30}, "density_g_per_cm3": 5.007, "youngs_modulus_gpa": 105.362, "mean_coordination": 5.767, "mean_bond_length_angstrom": 2.253, "formation_energy_ev_per_atom": -3.138, "static_dielectric_constant": 19.58, "refractive_index": 2.094, "tauc_gap_ev": 3.732, "bulk_modulus_gpa": 102.939, "shear_modulus_gpa": 39.627, "electronic_dielectric_constant": 4.206, "hse06_gap_between_levels_at_gamma_ev": 3.578, "failures": [], "structure_from_the_learned_potential": {"cubic_cell_side_angstrom": 11.471, "positions_angstrom": {"La": [[9.529, 10.111, 2.724], [3.845, 8.856, 6.312], [4.829, 4.801, 0.874], [9.032, 10.207, 9.869], [10.469, 2.931, 3.101]], "N": [[7.443, 0.835, 7.923], [4.089, 10.708, 0.191], [1.037, 5.947, 10.187], [1.259, 3.495, 2.605], [10.009, 4.917, 9.084], [8.297, 3.529, 1.995], [2.136, 9.553, 4.291], [2.563, 4.807, 5.061], [2.577, 5.659, 1.121], [2.418, 0.99, 4.695], [5.071, 9.139, 8.526], [11.444, 11.038, 5.377], [10.787, 8.587, 4.01], [0.827, 5.232, 7.468], [9.227, 6.41, 6.446]], "O": [[8.133, 8.607, 8.161], [8.289, 4.252, 5.017], [4.926, 8.219, 1.25], [7.745, 6.742, 4.268], [10.898, 5.923, 1.476], [8.982, 7.989, 1.695], [7.291, 8.836, 11.262], [1.432, 11.442, 9.789], [6.755, 0.85, 2.21], [3.417, 6.094, 7.232], [7.695, 1.502, 4.809], [1.568, 1.015, 7.159], [0.404, 8.629, 6.407], [4.151, 0.82, 8.738], [5.612, 3.047, 7.93], [7.067, 6.37, 0.917], [5.062, 10.978, 5.998], [4.274, 3.321, 10.433], [4.19, 11.01, 3.121], [6.391, 6.012, 9.463], [8.094, 10.235, 5.53], [1.893, 11.296, 2.156], [2.317, 9.228, 8.074], [7.028, 9.573, 2.878], [9.047, 6.996, 10.777], [4.542, 2.809, 2.146], [11.336, 2.213, 5.377], [4.858, 7.565, 4.718], [10.965, 5.093, 4.249], [9.372, 2.718, 7.168], [3.793, 6.401, 10.294], [5.098, 2.891, 5.149], [1.902, 1.95, 0.065], [7.887, 3.019, 10.484], [0.594, 3.315, 9.482], [11.127, 8.608, 9.284], [10.465, 3.107, 0.342], [10.003, 0.732, 10.474], [5.451, 5.203, 3.163], [2.972, 3.525, 7.545], [10.143, 0.762, 2.001], [9.914, 10.658, 7.742], [1.995, 8.106, 11.389], [6.624, 5.467, 6.532], [10.728, 9.815, 0.543], [7.215, 0.143, 10.965]], "Si": [[0.52, 9.431, 4.908], [0.224, 4.871, 9.08], [2.345, 4.858, 6.754], [2.39, 6.495, 11.143], [2.62, 11.083, 3.683], [7.935, 5.769, 5.57], [0.934, 0.991, 5.599], [8.046, 7.565, 0.455]], "Y": [[4.78, 5.459, 5.211], [1.132, 7.45, 8.236], [3.055, 2.978, 3.81], [3.536, 1.117, 1.17], [9.525, 8.714, 6.396], [8.359, 6.428, 8.587], [6.407, 11.215, 4.194], [7.2, 2.86, 6.547], [0.223, 0.363, 0.328], [10.475, 4.446, 6.31], [5.507, 7.833, 10.202], [1.364, 5.572, 3.193], [6.153, 10.443, 0.993], [0.564, 10.571, 7.963], [9.732, 2.609, 9.328], [6.195, 1.669, 9.569], [8.44, 1.595, 0.748], [4.684, 4.785, 8.771], [3.497, 10.397, 9.546], [6.692, 10.286, 7.437], [11.136, 7.742, 11.406], [9.315, 0.638, 6.207], [9.794, 6.666, 3.349], [0.988, 3.952, 0.434], [4.088, 1.52, 6.639], [3.079, 9.226, 1.523], [6.123, 7.473, 2.952], [2.352, 2.041, 9.347], [6.643, 2.997, 3.29], [8.971, 4.706, 0.265]]}}, "structure_relaxed_by_dft": {"cubic_cell_side_angstrom": 11.455, "positions_angstrom": {"La": [[9.503, 10.092, 2.73], [3.847, 8.853, 6.286], [4.831, 4.823, 0.874], [9.033, 10.181, 9.872], [10.444, 2.936, 3.081]], "N": [[7.419, 0.851, 7.883], [4.078, 10.705, 0.179], [1.035, 5.94, 10.185], [1.263, 3.482, 2.595], [9.981, 4.905, 9.116], [8.269, 3.543, 1.979], [2.144, 9.533, 4.258], [2.554, 4.809, 5.06], [2.574, 5.695, 1.146], [2.427, 0.985, 4.702], [5.081, 9.133, 8.53], [11.433, 11.018, 5.357], [10.775, 8.566, 3.998], [0.822, 5.22, 7.465], [9.248, 6.393, 6.445]], "O": [[8.123, 8.587, 8.146], [8.287, 4.251, 5.007], [4.914, 8.207, 1.241], [7.735, 6.75, 4.285], [10.897, 5.91, 1.468], [8.962, 7.96, 1.712], [7.281, 8.831, 11.261], [1.412, 11.415, 9.78], [6.728, 0.861, 2.192], [3.413, 6.081, 7.239], [7.693, 1.506, 4.785], [1.545, 1.012, 7.156], [0.417, 8.607, 6.383], [4.135, 0.814, 8.726], [5.594, 3.043, 7.917], [7.042, 6.358, 0.927], [5.057, 10.963, 5.989], [4.285, 3.3, 10.45], [4.201, 11.009, 3.119], [6.381, 5.976, 9.491], [8.09, 10.221, 5.514], [1.899, 11.295, 2.147], [2.321, 9.222, 8.042], [7.012, 9.567, 2.872], [9.03, 6.991, 10.762], [4.535, 2.824, 2.146], [11.327, 2.215, 5.352], [4.861, 7.547, 4.728], [10.958, 5.082, 4.226], [9.367, 2.71, 7.151], [3.785, 6.39, 10.285], [5.106, 2.907, 5.145], [1.887, 1.947, 0.056], [7.872, 3.004, 10.463], [0.584, 3.309, 9.474], [11.109, 8.569, 9.239], [10.448, 3.088, 0.365], [9.983, 0.739, 10.468], [5.441, 5.206, 3.17], [2.966, 3.51, 7.537], [10.115, 0.751, 2.018], [9.893, 10.65, 7.729], [1.992, 8.121, 11.355], [6.643, 5.46, 6.554], [10.665, 9.8, 0.5], [7.215, 0.132, 10.943]], "Si": [[0.532, 9.414, 4.883], [0.21, 4.868, 9.075], [2.338, 4.849, 6.753], [2.382, 6.501, 11.136], [2.626, 11.073, 3.676], [7.947, 5.768, 5.579], [0.935, 0.982, 5.585], [8.031, 7.552, 0.464]], "Y": [[4.792, 5.434, 5.223], [1.154, 7.432, 8.205], [3.04, 2.978, 3.806], [3.54, 1.146, 1.147], [9.517, 8.699, 6.392], [8.332, 6.402, 8.57], [6.396, 11.208, 4.184], [7.19, 2.865, 6.536], [0.221, 0.373, 0.338], [10.484, 4.413, 6.275], [5.502, 7.813, 10.208], [1.368, 5.57, 3.177], [6.134, 10.439, 0.993], [0.561, 10.546, 7.95], [9.716, 2.597, 9.311], [6.182, 1.657, 9.555], [8.427, 1.593, 0.733], [4.671, 4.768, 8.782], [3.484, 10.369, 9.534], [6.691, 10.272, 7.427], [11.118, 7.719, 11.377], [9.305, 0.641, 6.186], [9.779, 6.647, 3.343], [0.984, 3.954, 0.428], [4.092, 1.52, 6.636], [3.071, 9.22, 1.519], [6.12, 7.471, 2.96], [2.324, 2.017, 9.325], [6.627, 2.99, 3.273], [8.941, 4.697, 0.24]]}}, "run_times": ["melt and quench on the learned potential PET-MAD-S 1.6 (with VASP's single points, to correct its pressure), 6 runs (99 to 104 atoms): 4,924 to 7,216 s each on 4 vCPUs (AMD EPYC, Intel Xeon).", "r²SCAN+rVV10 relaxation in VASP, 6 runs (99 to 104 atoms): 311 to 2,035 s each on 16 vCPUs (AMD EPYC, Intel Xeon).", "r²SCAN response to a field in VASP, 4 runs (99 to 104 atoms): 1,614 to 3,369 s each on 16 vCPUs (AMD EPYC, Intel Xeon).", "r²SCAN+rVV10 force constants in VASP, 4 runs (99 to 104 atoms): 365 to 942 s each on 16 vCPUs (AMD EPYC, Intel Xeon).", "r²SCAN+rVV10 elastic constants in VASP, 6 runs (99 to 104 atoms): 781 to 1,503 s each on 16 vCPUs (AMD EPYC, Intel Xeon).", "HSE06 levels in VASP, 4 runs (99 to 104 atoms): 241 to 464 s each on 16 vCPUs (AMD EPYC, Intel Xeon).", "r²SCAN optical spectrum in VASP, 4 runs (99 to 104 atoms): 709 to 1,417 s each on 16 vCPUs (AMD EPYC, Intel Xeon)."]}